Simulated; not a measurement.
{"formula": "AgAlSi3O8", "space_group": "P-1", "property": "electronic permittivity and Born charges", "method": {"name": "HSE06 perturbation theory, with the ions held, on the structure from r²SCAN", "program": "dft", "known_error": "In our tests of HSE06 on 19 crystals without moments, the electronic permittivity was typically 2% from the measured one, and at worst 35% too low."}, "notes": ["The indices and the reflectance, at normal incidence, hold well below the gap and above the vibrations, and the polarisability is by Clausius and Mossotti's relation. A single permittivity is a mean over directions, and the single index and the reflectance follow from the mean electronic permittivity. The principal indices are listed lowest first, and the birefringence is their spread.", "Tensors have x along a and y in the plane of a and b, and a Born tensor is that of the atom at its site's listed position, with a row for each direction of the field. An element's sites are numbered in the structure's order.", "The structure's stability wasn't tested in HSE06.", "The remaining notes are on the crystal's structure and ground state.", "r²SCAN puts Cu's and Ag's filled d levels too high, so such a compound's gap is typically 0.8 to 1.5 eV too narrow, and can close."], "structure": {"cell": {"a": 7.18, "b": 7.504, "c": 7.762, "alpha": 114.36, "beta": 108.44, "gamma": 99.65}, "sites": [["Ag", "2i", 0.1583, 0.2852, 0.2653], ["Al", "2i", 0.2044, 0.8412, 0.1758], ["Si", "2i", 0.24, 0.1877, 0.8182], ["Si", "2i", 0.3094, 0.5874, 0.8043], ["Si", "2i", 0.3629, 0.8064, 0.5649], ["O", "2i", 0.0379, 0.1293, 0.8571], ["O", "2i", 0.1804, 0.703, 0.9202], ["O", "2i", 0.2264, 0.339, 0.7166], ["O", "2i", 0.262, 0.9798, 0.6606], ["O", "2i", 0.2812, 0.7174, 0.3182], ["O", "2i", 0.2783, 0.6095, 0.5969], ["O", "2i", 0.3855, 0.0952, 0.3071], ["O", "2i", 0.4433, 0.3113, 0.0425]], "relaxed_in": "r²SCAN", "starting_structure": "a calculated one from the Materials Project"}, "values": {"electronic_permittivity": 2.54, "refractive_index": 1.59, "principal_refractive_indices": [1.581, 1.593, 1.603], "birefringence": 0.022, "reflectance_below_the_gap": 0.052, "electronic_polarisability_Å3_per_formula_unit": 13.7, "electronic_permittivity_tensor": [[2.53, -0.03, 0.01], [-0.03, 2.54, 0], [0.01, 0, 2.53]], "born_charges_e": [{"site": "Ag", "mean": 1.34, "tensor": [[1.32, -0.22, 0.06], [-0.22, 1.31, 0.05], [0.05, 0.07, 1.39]]}, {"site": "Al", "mean": 2.71, "tensor": [[2.72, 0.02, 0.01], [-0.01, 2.56, 0.01], [0.12, -0.17, 2.86]]}, {"site": "Si1", "mean": 3.4, "tensor": [[3.58, -0.04, -0.03], [0.02, 3.46, 0.04], [-0.07, 0.2, 3.18]]}, {"site": "Si2", "mean": 3.3, "tensor": [[3.29, -0.02, -0.15], [0.01, 3.37, -0.01], [0.08, -0.18, 3.22]]}, {"site": "Si3", "mean": 3.23, "tensor": [[3.17, 0.02, 0.2], [-0.04, 3.33, -0.11], [-0.09, 0.01, 3.18]]}, {"site": "O1", "mean": -1.8, "tensor": [[-2.54, -0.25, 0.08], [-0.27, -1.44, 0.06], [0.02, 0.06, -1.41]]}, {"site": "O2", "mean": -1.73, "tensor": [[-2.12, 0.32, 0.46], [0.3, -1.2, -0.14], [0.36, -0.05, -1.88]]}, {"site": "O3", "mean": -1.72, "tensor": [[-1.13, 0.01, 0], [-0.04, -2.77, 0.08], [-0.01, 0.08, -1.27]]}, {"site": "O4", "mean": -1.8, "tensor": [[-1.96, 0.69, 0.58], [0.74, -1.78, -0.59], [0.64, -0.61, -1.65]]}, {"site": "O5", "mean": -1.68, "tensor": [[-1.16, 0.02, -0.06], [0.04, -1.72, 0.43], [-0.02, 0.45, -2.15]]}, {"site": "O6", "mean": -1.76, "tensor": [[-1.13, -0.28, 0.19], [-0.3, -2.26, 0.43], [0.21, 0.39, -1.89]]}, {"site": "O7", "mean": -1.72, "tensor": [[-2.04, -0.16, -0.56], [-0.1, -1.69, -0.2], [-0.46, -0.2, -1.43]]}, {"site": "O8", "mean": -1.77, "tensor": [[-2.0, -0.11, -0.77], [-0.13, -1.17, -0.06], [-0.85, -0.07, -2.15]]}]}, "ground_state": {"method": "r²SCAN", "program": "dft", "energy_above_hull_meV_per_atom": 16, "magnetic_order": "none"}, "run_times": {"this_property": ["HSE06 single point (26 atoms, 8 k-points): 16 s on 16 vCPUs (Intel Xeon).", "HSE06 DFPT permittivity and Born charges with their ground state (26 atoms, 8 k-points, further k-points of its own for the field's response): 1.8 min on 16 vCPUs (Intel Xeon).", "Together these used 32 vCPU-minutes."]}}